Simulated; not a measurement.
{"formula": "NiSi", "space_group": "Pnma", "property": "the elastic constants, and the bulk, shear and Young's moduli, in a hybrid", "method": {"name": "small strains in a hybrid, starting from the crystal as relaxed in r²SCAN0", "program": "dft", "run_in": "r²SCAN0", "as_run": ["The DFT code strained the relaxed crystal in r²SCAN0. Its stresses are corrected for a coarse k-mesh by runs of r²SCAN. r²SCAN has next to no gap there, so that correction is rough. With unscreened exchange a metal's shear constants may be further off."], "in_general": "The crystal is strained slightly along each independent direction, in the hybrid that relaxed it and its own magnetic order. Each cell's atoms are relaxed on a coarse k-mesh, and r²SCAN's change of stress on a fine one corrects for that, except in a magnetic or correlated insulator, or where a strain nearly closes r²SCAN's gap. The moduli are Hill's means at 0 K. The DFT code relaxes the crystal and each strained cell's atoms, and gives the stresses. Our own scripts combine them and fit the constants.", "caveats": ["Those differ slightly, which adds to the error of any difference between the runs, and can by itself fail a check."]}, "caution": "Some of these results are doubtful; see the notes after them.", "values": {"bulk_modulus_in_GPa": 196, "shear_modulus_in_GPa": 102, "Young's_modulus_in_GPa": 261}, "structure": {"cell": {"a": 5.062, "b": 3.336, "c": 5.477}, "sites": [["Ni", "4c", 0.0076, 0.25, 0.1875], ["Si", "4c", 0.1796, 0.25, 0.587]], "relaxed_in": "r²SCAN0", "starting_structure": "a measured one from the Crystallography Open Database"}, "notes_on_the_results": {"notes": ["The DFT code strained the relaxed crystal in r²SCAN0. Its stresses are corrected for a coarse k-mesh by runs of r²SCAN. r²SCAN has next to no gap there, so that correction is rough. With unscreened exchange a metal's shear constants may be further off.", "Elastic constants in GPa (atoms relaxed under strains of about 2%, x along a and y in the plane of a and b): C₁₁ = 328, C₁₂ = 182, C₁₃ = 92.1, C₂₂ = 277, C₂₃ = 184, C₃₃ = 270, C₄₄ = 143, C₅₅ = 159, C₆₆ = 158.", "A polycrystal, by Hill's mean: bulk modulus 196 GPa, shear modulus 102 GPa, Young's modulus 261 GPa, Poisson's ratio 0.28. The crystal is so anisotropic that the mean is only a rough guide, since Reuss's and Voigt's bounds put the shear modulus between 84.7 and 120 GPa.", "With 250 k-points on the coarse mesh in place of 128, the bulk and shear moduli are 198 and 110 GPa, and single strains' stiffnesses move by up to 43%.", "Held at the hybrid's lattice and not its own, and with its atoms relaxed, r²SCAN gives a bulk modulus of 205 GPa and a shear modulus of 96.5 GPa."], "on_the_method": {"caveats": ["With 250 k-points on the coarse mesh in place of 128, the bulk and shear moduli are 198 and 110 GPa, and single strains' stiffnesses move by up to 43%."]}}, "run_times": {"this_calculation": ["r²SCAN relaxation in a fixed cell for the elastic constants, 7 runs (8 atoms, 3,640 k-points): from 47 s (4 steps) to 2.8 min (5 steps) on 16 vCPUs, summing to 14 min.", "r²SCAN0 relaxation in a fixed cell for the elastic constants, 6 runs (8 atoms, 128 k-points): from 82 s to 5.4 min (both of those: 3 steps) on 16 vCPUs, summing to 19 min.", "r²SCAN single point for the elastic constants, 12 runs (8 atoms): from 4 s (128 k-points) to 5 s (250 k-points) on 4 vCPUs (AMD EPYC), summing to 54 s.", "r²SCAN single point for the elastic constants, 6 runs (8 atoms, 3,640 k-points): 18 to 38 s each on 16 vCPUs, summing to 2.6 min.", "r²SCAN0 single point for the elastic constants, 6 runs (8 atoms, 250 k-points): 61 s to 2.0 min each on 16 vCPUs, summing to 9.2 min.", "Together these used 12 vCPU-hours."]}}